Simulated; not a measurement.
{"formula": "CeMg2Ni9", "space_group": "R-3m", "property": "surface energy and work function", "of": {"face": "(0 0 0 1)", "terminations": ["Ni, with Mg at 0.52 Å beneath it as cut", "Mg, with 3 Ni at 1.41 Å beneath it as cut"]}, "method": {"name": "r²SCAN on a slab", "program": "dft", "known_error": "In our r²SCAN tests on four faces of Fe and Ni, work functions were 0.25 to 1.0 eV too low, and Fe's mean surface energy matched measurement; other magnets' are untested."}, "notes": ["The slab was started in the crystal's magnetic order, and no other was tried at the face.", "Its f electrons can settle in other orbitals than the crystal's, which isn't checked directly. In our tests that moved a metal's surface energy by about 0.1 J/m², and made an oxide's far too high.", "The surface stress is rough: in our test on one face of a metal, it went from 0.8 to 1.9 N/m with the mesh and the thickness.", "The moments are sizes, for each element's outermost atoms, however deep those lie. Each is within a sphere whose radius is about 0.4 of its atom's shortest bond, so a change in that bond at the face changes the value by that alone.", "The cut breaks 44.9 Mg–Ni (2.80 to 2.83 Å), 15.0 Mg–Mg (2.96 Å) and 15.0 Ni–Ni (2.38 Å) bonds per nm², for the two new faces together.", "The slab's two sides differ, so its energy and stress are their means, and any pair of numbers is in the order of the terminations.", "The slab is bare and stoichiometric. A learned potential (PET-OMat) chose its cut and starting positions, from which r²SCAN relaxed it, with its middle held. A reconstruction may have been missed, and no other thickness was tried.", "The remaining notes are on the crystal's structure and ground state.", "r²SCAN leaves the 4f electron of trivalent Ce at the Fermi level, which can make an insulator a metal. A partly filled 4f shell has several states in r²SCAN, and a calculation can end in one that is up to 0.1 eV per atom above the lowest."], "caution": "The crystal's structure or ground state is in some doubt; see the notes after the results.", "values": {"mean_surface_energy_J_per_m2": 1.92, "work_function_eV": [3.61, 3.29], "mean_tensile_surface_stress_averaged_over_directions_N_per_m": 1.2, "outer_atoms_move_out_from_slab_middle_A": [{"Ni": -0.08}, {"Mg": -0.21}], "moment_within_spheres_of_topmost_atoms_μB": [{"Ni": 0.62, "Ce": 0.39}, {"Ni": 0.63, "Ce": 0.35}], "their_moment_within_spheres_in_the_crystal_μB": [{"Ni": 0.31, "Ce": 0.4}, {"Ni": 0.41, "Ce": 0.4}]}, "structure": {"cell": {"a": 4.812, "c": 23.494}, "sites": [["Ce", "3a", 0, 0, 0], ["Mg", "6c", 0, 0, 0.1447], ["Ni", "3b", 0, 0, 0.5], ["Ni", "6c", 0, 0, 0.3341], ["Ni", "18h", 0.1651, 0.8349, 0.2486]], "relaxed_in": "r²SCAN", "starting_structure": "a calculated one from the Materials Project", "slab": {"atoms": 24, "thickness_A": 15.7, "surface_cell": {"a": 4.81, "b": 4.81, "gamma": 120.0}}}, "ground_state": {"method": "r²SCAN", "program": "dft", "energy_above_hull_meV_per_atom": 0, "magnetic_order": "ferrimagnetic"}, "notes_on_the_results": {"notes": ["Another cut of this face gives 1.9 J/m².", "The remaining notes are on the crystal's structure and ground state.", "DFT often gives a metal weak moments that the real one lacks, so this one's may not be real."]}, "run_times": {"this_property": ["The learned potential PET-OMat, first guess at the structure, which DFT may not use (12 atoms): 8 s on 4 vCPUs (AMD EPYC).", "The learned potential PET-OMat, screening and relaxations of candidate slabs, 4 runs (at most 96 atoms): from 71 s (1 face) to 4.0 min (12 faces) on 16 vCPUs, summing to 7.9 min.", "r²SCAN relaxation in a fixed cell, 5 runs (spin-polarised, cell with vacuum): from 55 s (24 atoms, 64 k-points, 4 steps) to 6.4 min (48 atoms, 40 k-points, 4 steps) on 16 vCPUs, summing to 18 min.", "r²SCAN single point, 10 runs (spin-polarised): from 43 s (24 atoms, 144 k-points, cell with vacuum) to 12 min (72 atoms, 48 k-points, cell with vacuum) on 16 vCPUs, summing to 39 min.", "Together these used 17 vCPU-hours.", "These runs were for 5 cuts of its faces together."]}}